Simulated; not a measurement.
{"formula": "YAg2IO6", "space_group": "R-3", "property": "relaxed structure and formation energy", "method": {"name": "r²SCAN", "program": "our DFT code", "known_error": "On oxides and halides in our tests, it missed measured formation enthalpies by 0.07 eV per atom and volumes by 1% on average. Its competing phases and elements may have used any of our builds. Put on one zero, their energies agreed within 0.13 meV per atom in nine of ten, but about one magnetic run in fifty ended in another state."}, "notes": ["A learned potential took the relaxation's first steps, and DFT finished it. No distortion of lower symmetry was looked for, except any that an order of spins or orbitals brings, so the crystal may be unstable against one.", "The values with spin–orbit coupling rest on a further run, with no atom moved. All the others leave it out. In our tests on six compounds, our DFT code and VASP differed by 0.01 eV per atom on average in the coupling's effect on the formation energy.", "The hull is built from a list of measured and predicted phases of these elements, in the same method. Most of those were relaxed by a learned potential and then loosely by DFT, which in a few left the potential's cell as it was.", "In our tests the cohesive energies of 22 transition metals missed by 0.4 eV per atom on average, and a compound carries its elements' errors in proportion.", "Through its 9 O, Ag shares faces with 1 Y and 1 I, edges with 6 Ag, 3 Y and 3 I, and corners with 6 Ag. Through its 6 O, Y shares faces with 2 Ag, edges with 6 Ag, and corners with 6 I. Through its 6 O, I shares faces with 2 Ag, edges with 6 Ag, and corners with 6 Y.", "Our list of phases has no other structure of this formula, so none was compared.", "r²SCAN puts Cu's and Ag's filled d levels too high, so such a compound's gap is typically 0.8 to 1.5 eV too narrow, and can close."], "structure": {"cell": {"a": 5.653, "c": 14.097}, "sites": [["Ag", "6c", 0, 0, 0.2497], ["Y", "3a", 0, 0, 0], ["I", "3b", 0, 0, 0.5], ["O", "18f", 0.0349, 0.4313, 0.2436]], "relaxed_in": "r²SCAN", "before_relaxation": {"source": "a guess, made by putting other elements into another crystal's structure, and relaxing or resizing it with learned potentials", "space_group": "R-3", "cell": {"a": 5.663, "c": 14.145}, "sites": [["Ag", "6c", 0, 0, 0.2477], ["Y", "3a", 0, 0, 0], ["I", "3b", 0, 0, 0.5], ["O", "18f", 0.0333, 0.4308, 0.2435]]}}, "values": {"formation_energy_eV_per_atom": -1.213, "energy_above_hull_meV_per_atom": 8, "cohesive_energy_eV_per_atom": 4.03, "band_gap_eV": 1.78, "gap_is_direct": false, "least_direct_gap_eV": 1.82, "density_g_per_cm3": 6.74, "volume_Å3_per_atom": 13.01, "magnetic_order": "none", "formation_energy_with_spin_orbit_eV_per_atom": -1.202, "band_gap_with_spin_orbit_eV": 1.74, "least_direct_gap_with_spin_orbit_eV": 1.74, "dimensions_of_bonding": 3, "is_polar": false, "nearest_neighbours_Å": {"I–O": 1.88, "Y–O": 2.26, "Ag–O": 2.35}, "neighbours": {"Ag": "9 O (3 at 2.35, 3 at 2.89 and 3 at 2.93 Å) [3 more O at 3.32 Å]", "Y": "6 O at 2.26 Å [YO₆ octahedron]", "I": "6 O at 1.88 Å [IO₆ octahedron]", "O": "1 I at 1.88 Å, 1 Y at 2.26 Å and 3 Ag (1 at 2.35, 1 at 2.89 and 1 at 2.93 Å)"}, "shortest_distances_of_other_pairs_Å": {"Ag–Y": 3.47}, "lowest_mixture_of_other_formulas": [{"formula": "Ag5IO6", "space_group": "R-3c", "share_of_atoms": 0.462, "formation_energy_eV_per_atom": -0.265, "structure_is_from": "the Materials Project"}, {"formula": "Y3IO8", "space_group": "P2_1/c", "share_of_atoms": 0.369, "formation_energy_eV_per_atom": -2.652, "structure_is_by_analogy": true}, {"formula": "YAg(IO3)4", "space_group": "Cc", "share_of_atoms": 0.139, "formation_energy_eV_per_atom": -0.856, "structure_is_from": "the Materials Project"}, {"formula": "O2", "space_group": "C2/m", "share_of_atoms": 0.031, "formation_energy_eV_per_atom": -0.028, "structure_is_from": "the Materials Project"}], "energy_above_that_mixture_meV_per_atom": 8}, "notes_on_the_results": {"notes": ["The formation energy is relative to fcc Ag, hcp Y (ferromagnetic in r²SCAN, unlike the real metal; the moments lower that metal by about 40 meV per Y atom), solid I₂ and O₂ molecules.", "The relaxed crystal is itself among the listed phases, one built by analogy with a form of Li₂YIO₆.", "No moments survive from a start with parallel spins.", "The band gap is indirect, from the zone-boundary point k = (0.5, 0, 0.5) to Γ. The least direct gap lies at Γ. Here k is in the reciprocal axes of the conventional cell."]}, "run_times": {"relaxation_and_ground_state": ["The learned potential PET-MAD, first guess at the structure, which DFT may not use (10 atoms): 13 s on 4 vCPUs (AMD EPYC).", "Our DFT code, r²SCAN single point, 3 runs (10 atoms): from 5 s (4×4×4 k-mesh, spin-polarised) to 18 s (7×7×7 k-mesh) on 4 vCPUs, summing to 30 s.", "Our DFT code, r²SCAN relaxation (10 atoms, 4×4×4 k-mesh, 6 steps): 13 s on 4 vCPUs (Intel Xeon).", "Our DFT code, r²SCAN single point with band energies, 2 runs (10 atoms, 4×4×4 k-mesh): 13 s (bands at 31 k-points) and 23 s (bands at 89 k-points) on 4 vCPUs (Intel Xeon).", "Our DFT code, r²SCAN+SOC single point with band energies (10 atoms, 4×4×4 k-mesh, bands at 8 k-points): 18 s on 4 vCPUs (Intel Xeon).", "Together these used 7.3 vCPU-minutes."]}}